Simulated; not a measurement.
{"material": "amorphous AlN on monolayer WSe₂", "family": "amorphous insulators on monolayer channels", "design": {"channel": "WSe2", "host": "Al", "guest": null, "share": 0.4, "nitrogen": 1}, "what": "one periodic stack of amorphous AlN and monolayer WSe₂, with two interfaces", "formula": "Al85W12H8N87OSe24", "method": "A stack is periodic, with one perfect trigonal prismatic sheet of 12 formula units between the two faces of a film of the insulator. The film was melted and quenched alone by the learned potential PET-MAD, with every mass set to 25 u, and four hydrogens on each face, which extra anions balance (two H₂O in an oxide). Restraints kept it within 21 Å, the anions apart, and each hydrogen on an anion near its face. That potential, with D3's dispersion, laid the sheet on the film and set the stack's height. Then r²SCAN+rVV10 relaxed its atoms for up to about eight steps at Γ, and r²SCAN at one other k-point lined up the sheet and the film's middle by the potentials at their atoms. The insulator's edges are medians over 6 cells of the glass alone, which PET-MAD quenched and r²SCAN relaxed. They are from PBE0 with 1/ε∞ of exact exchange, in one snapshot of PET-MAD's zero-point and 300 K vibrations. The sheet is cut from the 2H crystal, as r²SCAN+rVV10 relaxes that. Its edges are the free sheet's in HSE06, each moved as spin–orbit coupling moves r²SCAN's. The code is our DFT code, but for the crystal, the spin–orbit shifts and the glass's ε∞, which are VASP's.", "check_against_measurements": {"summary": "This method failed its check, against 20 barriers for holes by photoemission on MoS₂ and WS₂ of one or more layers. A change of insulator was 1.31 eV off (root mean square), where 0.5 was allowed and predicting no change gives 1.28. The values were 1.0 eV off, and the worst, one each of TiO₂ and ZnO, 2.5 eV. Three changes of channel on silica were 0.95 eV off, against 0.57. Six conduction edges by internal photoemission were from 0.4 eV too low to 1.4 eV too high. These figures are from before hydrogen was tethered to the anions in the melt. The channel's gap, which the barrier for electrons subtracts, is unchecked, as are the density, the permittivity and the bonds.", "properties": {}}, "caveats": ["The barriers rest on the dipoles of the film's faces, which the potential and the assumed amount of hydrogen set, and the standard errors leave that out. The potential feels no long-range field, and nothing keeps a film unpolarised. So a stack's barriers are for the film's middle, between faces whose own can differ by 2 eV. An insulator that is grown on a sheet may meet it quite differently, and its screening of the sheet's gap isn't included.", "A stack has a gap if r²SCAN gives it over 0.3 eV at its one k-point. The others are averaged in, and the mean is unsound if they are the majority.", "By our own rule, a cell is partly crystallised if its cations' strongest Bragg peak is over half a perfect crystal's. Glassy ones have 0.15 to 0.4 of it, and some lie between.", "The hybrid's gaps of these glasses can miss those of real films by about 2 eV either way. Silica's is 9.9 eV against a measured 8.9 (Afanas'ev and Stesmans, 2000).", "The quick quench leaves defects in some films, such as molecules of water, or silicon with under four anions."], "this_stack": {"electron_barrier_ev": 1.168, "hole_barrier_ev": 0.708, "r2scan_gap_at_one_k_point_ev": 0.957}, "mean_of_all_stacks": {"electron_barrier_ev": 0.89, "hole_barrier_ev": 0.985, "percent_with_a_gap": 100.0}, "partly_crystallised": false, "strongest_bragg_peak_of_the_cations": 0.264, "closest_pair_across_without_hydrogen": {"atoms": "Se–Al", "angstrom": 2.78}, "hydrogens_on_no_anion": 0, "oxygens_with_two_or_more_hydrogens": 0, "quench_ps": 14.7, "structure_from_learned_potential": {"lattice_angstrom": [[11.424, 0.0, 0.0], [-5.712, 9.894, 0.0], [0.0, 0.0, 27.757]], "sites_fractional": [["W", 0.1884, 0.6933, 0.0577], ["Se", 0.8558, 0.3599, 0.9983], ["Se", 0.8557, 0.3603, 0.1174], ["W", 0.3544, 0.025, 0.0591], ["Se", 0.0231, 0.6942, 0.9971], ["Se", 0.0214, 0.6926, 0.1177], ["W", 0.1895, 0.1928, 0.0579], ["Se", 0.856, 0.8601, 0.9973], ["Se", 0.855, 0.8608, 0.1162], ["W", 0.3551, 0.5263, 0.0575], ["Se", 0.0256, 0.1961, 0.9979], ["Se", 0.0214, 0.1928, 0.1173], ["W", 0.5216, 0.8598, 0.0574], ["Se", 0.189, 0.5276, 0.9975], ["Se", 0.1889, 0.5266, 0.1177], ["W", 0.5215, 0.3589, 0.0577], ["Se", 0.1899, 0.0255, 0.9987], ["Se", 0.1873, 0.0257, 0.1185], ["W", 0.6882, 0.6928, 0.0569], ["Se", 0.3553, 0.3591, 0.9978], ["Se", 0.3557, 0.3602, 0.1177], ["W", 0.8554, 0.0275, 0.0566], ["Se", 0.521, 0.6927, 0.9972], ["Se", 0.5223, 0.693, 0.1171], ["W", 0.6888, 0.1919, 0.0579], ["Se", 0.3544, 0.8608, 0.9982], ["Se", 0.3552, 0.858, 0.1182], ["W", 0.8564, 0.5273, 0.0572], ["Se", 0.5205, 0.1897, 0.999], ["Se", 0.5228, 0.1934, 0.1182], ["W", 0.0225, 0.8593, 0.0577], ["Se", 0.6886, 0.5258, 0.9974], ["Se", 0.689, 0.526, 0.1164], ["W", 0.0231, 0.3608, 0.0577], ["Se", 0.688, 0.0261, 0.997], ["Se", 0.6893, 0.0256, 0.1173], ["Al", 0.0608, 0.6069, 0.7999], ["N", 0.9048, 0.6297, 0.2953], ["Al", 0.2193, 0.5745, 0.3845], ["N", 0.9881, 0.7197, 0.783], ["N", 0.3462, 0.6226, 0.336], ["O", 0.5324, 0.0895, 0.5575], ["N", 0.047, 0.0297, 0.7978], ["N", 0.0273, 0.2013, 0.4669], ["Al", 0.0978, 0.3274, 0.3291], ["Al", 0.9931, 0.7924, 0.5072], ["Al", 0.9629, 0.0261, 0.456], ["N", 0.3741, 0.7608, 0.6903], ["N", 0.2419, 0.6353, 0.7922], ["Al", 0.9146, 0.2527, 0.6255], ["N", 0.9888, 0.3875, 0.3024], ["Al", 0.5677, 0.7243, 0.8111], ["Al", 0.417, 0.7864, 0.3094], ["Al", 0.2219, 0.8153, 0.5843], ["N", 0.3132, 0.2013, 0.5813], ["N", 0.7868, 0.0792, 0.3043], ["N", 0.8709, 0.433, 0.4239], ["Al", 0.4432, 0.1951, 0.779], ["Al", 0.7135, 0.2955, 0.3926], ["N", 0.2273, 0.4855, 0.6641], ["N", 0.1323, 0.3842, 0.393], ["Al", 0.7415, 0.4022, 0.602], ["N", 0.9433, 0.8165, 0.8745], ["N", 0.347, 0.7367, 0.8928], ["N", 0.325, 0.837, 0.5278], ["N", 0.7796, 0.5842, 0.6113], ["Al", 0.6056, 0.2537, 0.6969], ["N", 0.8118, 0.2969, 0.8775], ["Al", 0.4444, 0.627, 0.6725], ["Al", 0.2527, 0.1589, 0.3416], ["Al", 0.4404, 0.5246, 0.5217], ["Al", 0.4268, 0.4318, 0.7283], ["N", 0.8085, 0.7325, 0.5282], ["N", 0.3158, 0.3812, 0.4842], ["N", 0.2764, 0.9026, 0.4267], ["Al", 0.8166, 0.2513, 0.2977], ["Al", 0.7213, 0.0513, 0.4614], ["Al", 0.7829, 0.8252, 0.4107], ["Al", 0.7013, 0.8108, 0.517], ["N", 0.0299, 0.672, 0.4745], ["Al", 0.5963, 0.0416, 0.781], ["N", 0.5006, 0.8569, 0.798], ["N", 0.6131, 0.551, 0.3148], ["Al", 0.7671, 0.6584, 0.2742], ["N", 0.0585, 0.279, 0.5844], ["N", 0.4721, 0.4749, 0.6614], ["N", 0.9974, 0.4124, 0.7968], ["N", 0.6979, 0.673, 0.2173], ["Al", 0.4598, 0.3643, 0.6128], ["N", 0.1221, 0.9396, 0.3507], ["N", 0.3234, 0.9724, 0.6383], ["N", 0.7749, 0.3646, 0.7279], ["Al", 0.9208, 0.4875, 0.4911], ["Al", 0.9174, 0.4302, 0.6862], ["Al", 0.9996, 0.4352, 0.8658], ["Al", 0.8252, 0.0818, 0.3678], ["N", 0.5319, 0.6904, 0.4961], ["Al", 0.2194, 0.752, 0.4697], ["Al", 0.1987, 0.6357, 0.6715], ["N", 0.5245, 0.3364, 0.734], ["Al", 0.665, 0.3205, 0.8493], ["Al", 0.7619, 0.0802, 0.6944], ["Al", 0.1973, 0.2851, 0.4353], ["Al", 0.9546, 0.6188, 0.4129], ["N", 0.7676, 0.1656, 0.517], ["N", 0.5247, 0.4458, 0.5517], ["N", 0.789, 0.1093, 0.7877], ["Al", 0.0006, 0.0108, 0.3279], ["Al", 0.9528, 0.7096, 0.7168], ["Al", 0.1051, 0.2432, 0.895], ["Al", 0.6999, 0.4691, 0.7528], ["Al", 0.8683, 0.2855, 0.7596], ["N", 0.9433, 0.27, 0.6965], ["Al", 0.5183, 0.4449, 0.8446], ["N", 0.9055, 0.9334, 0.6128], ["N", 0.2765, 0.1834, 0.408], ["N", 0.7949, 0.1797, 0.4099], ["N", 0.1048, 0.6555, 0.3654], ["N", 0.0326, 0.6025, 0.8674], ["N", 0.0486, 0.8869, 0.7008], ["Al", 0.7461, 0.912, 0.2861], ["N", 0.78, 0.9248, 0.4664], ["Al", 0.4623, 0.243, 0.4229], ["Al", 0.8264, 0.1532, 0.8517], ["Al", 0.4268, 0.1238, 0.6014], ["Al", 0.1786, 0.9953, 0.424], ["N", 0.698, 0.4986, 0.82], ["Al", 0.9748, 0.2546, 0.5222], ["Al", 0.3304, 0.5755, 0.8774], ["Al", 0.6655, 0.5973, 0.6574], ["Al", 0.5181, 0.6411, 0.3316], ["N", 0.5711, 0.2802, 0.6295], ["N", 0.6187, 0.8728, 0.5647], ["Al", 0.8664, 0.9845, 0.7788], ["N", 0.4936, 0.6285, 0.7441], ["Al", 0.213, 0.1861, 0.7801], ["N", 0.8625, 0.851, 0.2974], ["Al", 0.1379, 0.3119, 0.6941], ["Al", 0.7093, 0.553, 0.5443], ["Al", 0.1759, 0.444, 0.7958], ["Al", 0.4411, 0.7528, 0.5404], ["Al", 0.2143, 0.0294, 0.6858], ["Al", 0.5078, 0.1211, 0.3273], ["Al", 0.3926, 0.7208, 0.7534], ["Al", 0.5825, 0.3762, 0.326], ["N", 0.4739, 0.1922, 0.4879], ["N", 0.1353, 0.1506, 0.6679], ["N", 0.7578, 0.0838, 0.6272], ["N", 0.3705, 0.2746, 0.8192], ["N", 0.8948, 0.4058, 0.6201], ["Al", 0.3342, 0.808, 0.8345], ["Al", 0.9701, 0.3268, 0.4317], ["N", 0.2296, 0.893, 0.8325], ["N", 0.5334, 0.9343, 0.4531], ["N", 0.7495, 0.7988, 0.7957], ["N", 0.6001, 0.7072, 0.3927], ["Al", 0.217, 0.8449, 0.3603], ["N", 0.0625, 0.95, 0.473], ["N", 0.6808, 0.2789, 0.3162], ["N", 0.7629, 0.4247, 0.5313], ["Al", 0.4326, 0.9378, 0.6797], ["Al", 0.4336, 0.0001, 0.4971], ["N", 0.2932, 0.6459, 0.4451], ["Al", 0.083, 0.7752, 0.8684], ["N", 0.5712, 0.1709, 0.8105], ["N", 0.5989, 0.398, 0.3943], ["N", 0.5862, 0.0721, 0.7102], ["Al", 0.6515, 0.2472, 0.5155], ["Al", 0.224, 0.5021, 0.492], ["N", 0.4001, 0.9237, 0.3337], ["Al", 0.9476, 0.7724, 0.3365], ["N", 0.6313, 0.7433, 0.6573], ["Al", 0.6713, 0.0524, 0.569], ["Al", 0.3466, 0.1946, 0.8774], ["Al", 0.9964, 0.6103, 0.6152], ["N", 0.5656, 0.7888, 0.2819], ["Al", 0.833, 0.6976, 0.8187], ["N", 0.8499, 0.7015, 0.3951], ["N", 0.1788, 0.1344, 0.8987], ["Al", 0.19, 0.4899, 0.5979], ["Al", 0.9676, 0.9787, 0.6759], ["N", 0.0382, 0.4234, 0.496], ["N", 0.4799, 0.5805, 0.8531], ["N", 0.0455, 0.7746, 0.5741], ["N", 0.0274, 0.614, 0.6872], ["N", 0.9336, 0.1068, 0.8803], ["Al", 0.6666, 0.5774, 0.384], ["N", 0.1238, 0.1872, 0.3148], ["N", 0.4136, 0.2118, 0.3081], ["Al", 0.1306, 0.9182, 0.7782], ["Al", 0.3863, 0.2811, 0.5201], ["N", 0.9113, 0.9932, 0.3855], ["Al", 0.9938, 0.547, 0.3142], ["N", 0.5287, 0.3216, 0.8926], ["Al", 0.4911, 0.7396, 0.4402], ["Al", 0.0202, 0.008, 0.8655], ["Al", 0.4516, 0.9694, 0.4034], ["N", 0.1624, 0.4142, 0.8705], ["Al", 0.8934, 0.7786, 0.5909], ["N", 0.1719, 0.6448, 0.6063], ["N", 0.821, 0.96, 0.7129], ["Al", 0.6983, 0.7598, 0.7258], ["N", 0.7599, 0.6295, 0.7156], ["N", 0.3194, 0.5653, 0.5513], ["N", 0.2297, 0.3461, 0.753], ["N", 0.5299, 0.1457, 0.3925], ["Al", 0.1358, 0.1679, 0.602], ["Al", 0.7277, 0.8968, 0.6205], ["N", 0.2818, 0.0766, 0.7476], ["H", 0.6197, 0.5909, 0.2018], ["H", 0.3932, 0.2118, 0.2722], ["H", 0.7627, 0.7276, 0.1906], ["H", 0.5524, 0.7359, 0.2505], ["H", 0.5625, 0.3546, 0.9265], ["H", 0.8925, 0.7854, 0.9064], ["H", 0.794, 0.2835, 0.9137], ["H", 0.4341, 0.7969, 0.911]]}, "structure_after_r2scan": {"lattice_angstrom": [[11.424, 0.0, 0.0], [-5.712, 9.894, 0.0], [0.0, 0.0, 27.757]], "sites_fractional": [["W", 0.2688, 0.755, 0.0561], ["Se", 0.9358, 0.4219, 0.9967], ["Se", 0.9366, 0.4241, 0.1173], ["W", 0.4349, 0.0873, 0.0579], ["Se", 0.1026, 0.7557, 0.9955], ["Se", 0.1021, 0.7556, 0.1162], ["W", 0.2694, 0.2543, 0.0564], ["Se", 0.9362, 0.923, 0.9956], ["Se", 0.9352, 0.9216, 0.116], ["W", 0.4333, 0.5875, 0.0561], ["Se", 0.1019, 0.2561, 0.9968], ["Se", 0.1015, 0.2542, 0.1163], ["W", 0.6014, 0.9231, 0.0563], ["Se", 0.2671, 0.5879, 0.996], ["Se", 0.2689, 0.5892, 0.1169], ["W", 0.6019, 0.4222, 0.0567], ["Se", 0.2713, 0.0885, 0.9966], ["Se", 0.2676, 0.0882, 0.1173], ["W", 0.7688, 0.7552, 0.0557], ["Se", 0.4347, 0.4218, 0.9962], ["Se", 0.4349, 0.422, 0.1167], ["W", 0.9336, 0.0876, 0.0561], ["Se", 0.6009, 0.7555, 0.9957], ["Se", 0.6006, 0.7549, 0.115], ["W", 0.7707, 0.2552, 0.0578], ["Se", 0.4345, 0.9227, 0.9961], ["Se", 0.4347, 0.92, 0.1172], ["W", 0.9354, 0.5891, 0.0561], ["Se", 0.6034, 0.2529, 0.9984], ["Se", 0.6028, 0.2561, 0.1175], ["W", 0.1029, 0.9227, 0.0561], ["Se", 0.7681, 0.5876, 0.9957], ["Se", 0.7689, 0.5893, 0.1163], ["W", 0.1022, 0.4231, 0.0571], ["Se", 0.7679, 0.0891, 0.9962], ["Se", 0.7686, 0.0871, 0.1173], ["Al", 0.0428, 0.5899, 0.8003], ["N", 0.8918, 0.6181, 0.2933], ["Al", 0.2012, 0.5572, 0.3849], ["N", 0.9706, 0.7061, 0.7856], ["N", 0.3281, 0.6056, 0.3361], ["O", 0.5177, 0.0773, 0.5576], ["N", 0.0286, 0.0189, 0.7989], ["N", 0.0092, 0.1865, 0.4669], ["Al", 0.0804, 0.31, 0.3289], ["Al", 0.9762, 0.7775, 0.5072], ["Al", 0.9457, 0.0113, 0.4562], ["N", 0.3565, 0.7478, 0.6906], ["N", 0.2233, 0.6211, 0.7917], ["Al", 0.8987, 0.2402, 0.6257], ["N", 0.9712, 0.3698, 0.3016], ["Al", 0.5486, 0.7092, 0.8108], ["Al", 0.4012, 0.7724, 0.3116], ["Al", 0.2045, 0.801, 0.5845], ["N", 0.2965, 0.1871, 0.5816], ["N", 0.7736, 0.0562, 0.3002], ["N", 0.8521, 0.4141, 0.424], ["Al", 0.426, 0.1832, 0.7796], ["Al", 0.6977, 0.2771, 0.3909], ["N", 0.2111, 0.4725, 0.6645], ["N", 0.1146, 0.3672, 0.3927], ["Al", 0.7242, 0.3876, 0.6026], ["N", 0.9214, 0.8033, 0.8743], ["N", 0.339, 0.7316, 0.8929], ["N", 0.3081, 0.8228, 0.528], ["N", 0.7624, 0.57, 0.6116], ["Al", 0.5887, 0.241, 0.6977], ["N", 0.7959, 0.2873, 0.8797], ["Al", 0.4259, 0.6126, 0.6726], ["Al", 0.2377, 0.1429, 0.3416], ["Al", 0.4237, 0.5103, 0.5219], ["Al", 0.4098, 0.419, 0.7285], ["N", 0.7916, 0.7171, 0.528], ["N", 0.2984, 0.3666, 0.4844], ["N", 0.2601, 0.8873, 0.4274], ["Al", 0.7995, 0.2294, 0.2961], ["Al", 0.7056, 0.0364, 0.4604], ["Al", 0.7682, 0.811, 0.4099], ["Al", 0.6843, 0.7952, 0.5166], ["N", 0.0124, 0.6561, 0.4743], ["Al", 0.5802, 0.0288, 0.782], ["N", 0.4823, 0.8433, 0.798], ["N", 0.6001, 0.5397, 0.3116], ["Al", 0.7593, 0.658, 0.2757], ["N", 0.0426, 0.2658, 0.5847], ["N", 0.455, 0.4613, 0.6617], ["N", 0.9784, 0.3966, 0.799], ["N", 0.7259, 0.7521, 0.2234], ["Al", 0.4437, 0.3509, 0.6132], ["N", 0.1095, 0.9259, 0.3522], ["N", 0.3062, 0.9593, 0.6391], ["N", 0.758, 0.3514, 0.7289], ["Al", 0.9044, 0.4715, 0.4914], ["Al", 0.8991, 0.4162, 0.6869], ["Al", 0.9845, 0.4251, 0.8681], ["Al", 0.8034, 0.058, 0.3649], ["N", 0.5149, 0.6753, 0.4958], ["Al", 0.2022, 0.7364, 0.4702], ["Al", 0.1809, 0.622, 0.672], ["N", 0.5081, 0.3243, 0.7346], ["Al", 0.6481, 0.3074, 0.8504], ["Al", 0.7447, 0.0672, 0.6937], ["Al", 0.18, 0.2692, 0.4353], ["Al", 0.9364, 0.6003, 0.413], ["N", 0.7518, 0.1517, 0.5159], ["N", 0.5076, 0.431, 0.5518], ["N", 0.7733, 0.0959, 0.7898], ["Al", 0.9859, 0.9968, 0.3299], ["Al", 0.9354, 0.6958, 0.7186], ["Al", 0.094, 0.2336, 0.897], ["Al", 0.6822, 0.4559, 0.7538], ["Al", 0.8502, 0.2709, 0.7606], ["N", 0.9247, 0.2561, 0.697], ["Al", 0.4978, 0.4293, 0.8456], ["N", 0.8885, 0.9174, 0.6134], ["N", 0.2609, 0.1692, 0.4081], ["N", 0.7769, 0.1602, 0.4068], ["N", 0.0857, 0.6386, 0.3653], ["N", 0.0242, 0.5946, 0.8682], ["N", 0.0327, 0.8745, 0.7034], ["Al", 0.7352, 0.8867, 0.2761], ["N", 0.7623, 0.9083, 0.4658], ["Al", 0.4475, 0.2307, 0.4223], ["Al", 0.8148, 0.1459, 0.8532], ["Al", 0.4109, 0.1104, 0.6019], ["Al", 0.1629, 0.9809, 0.4245], ["N", 0.6793, 0.4848, 0.8212], ["Al", 0.9583, 0.2405, 0.5223], ["Al", 0.314, 0.5665, 0.8775], ["Al", 0.6488, 0.584, 0.658], ["Al", 0.5016, 0.6267, 0.3307], ["N", 0.5542, 0.2669, 0.6302], ["N", 0.6028, 0.8585, 0.5643], ["Al", 0.8478, 0.9713, 0.7791], ["N", 0.4759, 0.6154, 0.7445], ["Al", 0.1949, 0.1737, 0.7805], ["N", 0.8532, 0.838, 0.3025], ["Al", 0.1198, 0.299, 0.6947], ["Al", 0.6925, 0.5381, 0.5447], ["Al", 0.1582, 0.4303, 0.7969], ["Al", 0.4247, 0.7387, 0.5401], ["Al", 0.1974, 0.0174, 0.6862], ["Al", 0.4912, 0.1057, 0.3271], ["Al", 0.3748, 0.7074, 0.7536], ["Al", 0.5681, 0.3621, 0.3239], ["N", 0.4582, 0.1791, 0.4876], ["N", 0.117, 0.1364, 0.6684], ["N", 0.7422, 0.0703, 0.6265], ["N", 0.3509, 0.2605, 0.82], ["N", 0.878, 0.3927, 0.6207], ["Al", 0.3156, 0.7968, 0.8344], ["Al", 0.952, 0.3079, 0.4312], ["N", 0.2145, 0.886, 0.8319], ["N", 0.5171, 0.9206, 0.4537], ["N", 0.7303, 0.7858, 0.7956], ["N", 0.5845, 0.693, 0.3917], ["Al", 0.2012, 0.8289, 0.362], ["N", 0.0469, 0.9366, 0.4737], ["N", 0.6654, 0.2615, 0.3152], ["N", 0.7465, 0.4098, 0.5318], ["Al", 0.4157, 0.9251, 0.6806], ["Al", 0.4171, 0.9859, 0.4974], ["N", 0.2764, 0.6308, 0.4451], ["Al", 0.0594, 0.7626, 0.8628], ["N", 0.5545, 0.1587, 0.811], ["N", 0.5817, 0.3847, 0.3919], ["N", 0.5709, 0.0595, 0.7105], ["Al", 0.6349, 0.2327, 0.5152], ["Al", 0.2078, 0.4862, 0.4919], ["N", 0.3827, 0.909, 0.3348], ["Al", 0.9376, 0.759, 0.3375], ["N", 0.6132, 0.7296, 0.6576], ["Al", 0.6559, 0.0385, 0.5682], ["Al", 0.328, 0.1739, 0.877], ["Al", 0.9788, 0.5969, 0.6157], ["N", 0.5473, 0.774, 0.2827], ["Al", 0.8104, 0.6838, 0.8193], ["N", 0.8344, 0.6851, 0.3948], ["N", 0.1627, 0.1194, 0.9006], ["Al", 0.1741, 0.4773, 0.5982], ["Al", 0.9497, 0.9637, 0.6766], ["N", 0.0227, 0.409, 0.4959], ["N", 0.4627, 0.5678, 0.8541], ["N", 0.0274, 0.7587, 0.5741], ["N", 0.0093, 0.6003, 0.6879], ["N", 0.9201, 0.0996, 0.8841], ["Al", 0.652, 0.564, 0.3823], ["N", 0.1093, 0.1718, 0.3148], ["N", 0.3985, 0.1975, 0.3074], ["Al", 0.1128, 0.9083, 0.7771], ["Al", 0.37, 0.2671, 0.5202], ["N", 0.8976, 0.9816, 0.3868], ["Al", 0.9758, 0.5301, 0.3133], ["N", 0.5089, 0.3041, 0.8931], ["Al", 0.4748, 0.7247, 0.44], ["Al", 0.0019, 0.9963, 0.8669], ["Al", 0.4356, 0.9563, 0.4041], ["N", 0.1476, 0.4039, 0.8722], ["Al", 0.8752, 0.763, 0.5907], ["N", 0.1548, 0.6312, 0.6068], ["N", 0.8031, 0.9469, 0.7133], ["Al", 0.6802, 0.7471, 0.7259], ["N", 0.7432, 0.617, 0.7165], ["N", 0.3031, 0.5518, 0.5513], ["N", 0.2123, 0.3338, 0.7536], ["N", 0.5135, 0.1318, 0.3923], ["Al", 0.1196, 0.1551, 0.6026], ["Al", 0.7108, 0.8821, 0.6203], ["N", 0.2654, 0.066, 0.7477], ["H", 0.6427, 0.7043, 0.2021], ["H", 0.3769, 0.1956, 0.2717], ["H", 0.8055, 0.7908, 0.1999], ["H", 0.514, 0.7191, 0.2517], ["H", 0.542, 0.338, 0.9268], ["H", 0.8748, 0.7702, 0.9068], ["H", 0.7755, 0.2707, 0.9157], ["H", 0.436, 0.7908, 0.9045]]}, "definitions": "The barrier for holes is the channel's valence edge less the insulator's, and that for electrons is the insulator's conduction edge less the channel's. By our own rule, the glass's valence edge passes over one filled level for every 20 anions, which in oxides usually puts it 0.2 to 0.7 eV under the highest, and with nitrogen can put it further. Its conduction edge passes over up to as many empty levels that are spread over fewer than ten atoms.", "run_times": ["r²SCAN and HSE06 on the channel in our DFT code, 2 runs (3 to 12 atoms): 24 to 45 s each on 16 vCPUs (AMD EPYC, Intel Xeon).", "melt, quench and vibrations of the glass with PET-MAD, 6 runs (142 atoms): 3,089 to 3,964 s each on 4 vCPUs (AMD EPYC).", "r²SCAN relaxation of the glass in our DFT code, 6 runs (142 atoms): 77 to 174 s each on 16 vCPUs (AMD EPYC, Intel Xeon).", "levels of the glass in our DFT code, once with HSE06 and twice with dielectric-dependent PBE0, 6 runs (142 atoms): 147 to 551 s each on 16 vCPUs (AMD EPYC, Intel Xeon).", "melt and quench of the film with PET-MAD, 16 runs (181 atoms): 1,094 to 1,761 s each on 4 vCPUs (Intel Xeon).", "relaxation of the sheet on the film with PET-MAD and D3, 16 runs (217 atoms): 174 to 1,073 s each on 4 vCPUs (AMD EPYC, Intel Xeon).", "r²SCAN+rVV10 relaxation of the stack in our DFT code, 16 runs (217 atoms): 68 to 181 s each on 16 vCPUs (AMD EPYC, Intel Xeon)."]}